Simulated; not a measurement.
{"formula": "U2Co2Al", "space_group": "P4/mbm", "property": "surface energy and work function", "of": {"face": "(1 0 0)", "terminations": ["Al, with Co at 0.99 Å beneath it as cut", "Co, with U at 0.16 Å beneath it as cut"]}, "method": {"name": "r²SCAN on a slab", "program": "dft", "known_error": "In our r²SCAN tests on four faces of Fe and Ni, work functions were 0.25 to 1.0 eV too low, and Fe's mean surface energy matched measurement; other magnets' are untested."}, "notes": ["The slab was started in the crystal's magnetic order, and no other was tried at the face.", "Its f electrons can settle in other orbitals than the crystal's, which isn't checked directly. In our tests that moved a metal's surface energy by about 0.1 J/m², and made an oxide's far too high.", "The surface stress is rough: in our test on one face of a metal, it went from 0.8 to 1.9 N/m with the mesh and the thickness.", "The moments are sizes, for each element's outermost atoms, however deep those lie. Each is within a sphere whose radius is about 0.4 of its atom's shortest bond, so a change in that bond at the face changes the value by that alone.", "The slab's two sides differ, so its energy and stress are their means, and any pair of numbers is in the order of the terminations.", "The slab is bare and stoichiometric. A learned potential (PET-OMat) chose its cut and starting positions, from which r²SCAN relaxed it, with its middle held. A reconstruction may have been missed, and no other thickness was tried.", "The values leave out spin–orbit coupling.", "The remaining notes are on the crystal's structure and ground state.", "r²SCAN puts the magnetic metals Cr, Fe and Co too low in energy beside many of their compounds, so one that has been made can seem unstable, most of all where that element is among its competing phases.", "A partly filled 5f shell has several states in r²SCAN, and a calculation can end in one that is up to 0.1 eV per atom above the lowest, with another gap and another ranking of the magnetic orders. In our tests, r²SCAN's volumes for metals with moments on uranium ran from 4% too small to 7% too large.", "DFT can miss strong correlation in the 5f bands of uranium, so the real states at the Fermi level may be quite different.", "r²SCAN can give a metal moments that are too large, or that the real one lacks, and can choose the wrong order."], "caution": "The crystal's structure or ground state is in some doubt; see the notes after the results.", "values": {"mean_surface_energy_J_per_m2": 1.69, "work_function_eV": [4.11, 3.76], "mean_tensile_surface_stress_averaged_over_directions_N_per_m": 1.8, "outer_atoms_move_out_from_slab_middle_A": [{"Al": -0.1}, {"Co": -0.05}], "moment_within_spheres_of_topmost_atoms_μB": [{"Co": 0.52, "U": 2.03}, {"Co": 0.55, "U": 1.78}], "their_moment_within_spheres_in_the_crystal_μB": [{"Co": 0.63, "U": 1.59}, {"Co": 0.63, "U": 1.59}]}, "structure": {"cell": {"a": 6.923, "c": 3.584}, "sites": [["U", "4g", 0.1665, 0.6665, 0], ["Co", "4h", 0.3572, 0.8572, 0.5], ["Al", "2b", 0, 0, 0.5]], "relaxed_in": "r²SCAN", "starting_structure": "a calculated one from the Materials Project", "slab": {"atoms": 20, "thickness_A": 13.8, "surface_cell": {"a": 3.58, "b": 6.92, "gamma": 90.0}}}, "ground_state": {"method": "r²SCAN", "program": "dft", "energy_above_hull_meV_per_atom": 118, "magnetic_order": "ferrimagnetic"}, "notes_on_the_results": {"notes": ["The cut breaks 16.1 U–Al (3.14 Å), 16.1 U–Co (2.80 Å), 8.1 Co–Al (2.66 Å), 4.0 Co–Co (2.80 Å) and 4.0 U–U (3.26 Å) bonds per nm², for the two new faces together.", "Another cut of this face gives 1.68 J/m².", "The remaining notes are on the crystal's structure and ground state.", "The ground state's moments on uranium are the spins alone, without the orbital moments that spin–orbit coupling brings. The real moments on uranium, and their order, may be quite different, and in many such metals they vanish.", "Spin–orbit coupling takes the ground state's density of states at the Fermi level from 0.82 to 1.12 per eV per atom. So large a change may come from a sharp peak, and is then unreliable."]}, "run_times": {"this_property": ["The learned potential PET-OMat, first guess at the structure, which DFT may not use (10 atoms): 15 s on 4 vCPUs (AMD EPYC).", "The learned potential PET-OMat, screening and relaxations of candidate slabs, 3 runs (at most 96 atoms): from 41 s (1 face) to 2.5 min (12 faces) on 16 vCPUs, summing to 4.2 min.", "r²SCAN relaxation in a fixed cell, 6 runs (spin-polarised, cell with vacuum): from 3.2 min (40 atoms, 33 k-points, 7 steps) to 8.9 min (50 atoms, 24 k-points, 6 steps) on 16 vCPUs, summing to 32 min.", "r²SCAN single point, 11 runs (spin-polarised): from 52 s (10 atoms, 1,280 k-points) to 6.7 min (60 atoms, 48 k-points, cell with vacuum) on 16 vCPUs, summing to 34 min.", "Together these used 19 vCPU-hours.", "These runs were for 6 cuts of its faces together."]}}